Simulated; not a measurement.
{"formula": "CsRb2NbTe4", "space_group": "I-42m", "property": "band gap", "method": {"name": "HSE06, without phonons or spin–orbit coupling, but for the values that name the coupling", "program": "dft", "known_error": "In our tests on 150 semiconductors to which it gave 1 to 4 eV, HSE06 missed the measured gap by 0.3 eV on average, and was up to about 1 eV too narrow in ionic ones."}, "notes": ["The change that spin–orbit coupling makes to the gap is from HSE06 made self-consistent with it.", "In our tests on 16 gaps under 4 eV, HSE06 with the coupling was 0.2 eV narrower than measured on average, and it can be 1 eV narrower in an ionic crystal.", "Coordinates of k are in the reciprocal axes of the conventional cell."], "structure": {"cell": {"a": 8.726, "c": 9.103}, "sites": [["Cs", "2a", 0, 0, 0], ["Rb", "4c", 0, 0.5, 0], ["Nb", "2b", 0, 0, 0.5], ["Te", "8i", 0.174, 0.174, 0.3331]], "relaxed_in": "r²SCAN+rVV10", "starting_structure": "a calculated one from the Open Quantum Materials Database"}, "values": {"band_gap_eV": 1.74, "gap_type": "direct", "valence_top_at": "zone-boundary point k = (0, 0, 1)", "conduction_bottom_at": "zone-boundary point k = (0, 0, 1)", "least_direct_gap_eV": 1.74, "band_gap_with_spin_orbit_eV": 1.61, "least_direct_gap_with_spin_orbit_eV": 1.61}, "ground_state": {"method": "r²SCAN+rVV10", "program": "dft", "energy_above_hull_meV_per_atom": 49, "band_gap_eV": 1.32, "band_gap_with_spin_orbit_eV": 1.2, "magnetic_order": "none"}, "run_times": {"this_property": ["HSE06 single point with band energies, 2 runs (8 atoms): 16 s (16 k-points, bands at 1 k-point) and 44 s (45 k-points, bands at 3 k-points) on 16 vCPUs (Intel Xeon).", "HSE06+SOC single point with band energies (8 atoms, 16 k-points, bands at 1 k-point): 84 s on 16 vCPUs (Intel Xeon).", "Together these used 38 vCPU-minutes."]}}